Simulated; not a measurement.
{"formula": "YbCl3", "space_group": "P4_2/mnm", "property": "electric field gradients and quadrupole couplings", "method": {"name": "r²SCAN+rVV10", "program": "dft", "known_error": "In our tests on 74 crystals, none a known magnet or with a U, 83 quadrupole couplings lay typically 10% from the measured ones, but small ones can be far off, and in four salts with nearly degenerate d orbitals Fe's Mössbauer splittings were mostly 1.6 to 3 times too large."}, "notes": ["The gradients are for atoms at rest. Vzz is the tensor's principal value of largest size. A coupling is the size of eQVzz/h, for the isotope's tabulated quadrupole moment Q (Stone, IAEA, INDC(NDS)-0833, 2021). A site's number counts its element's sites in the structure's order.", "Spin–orbit coupling is left out, which can move the gradients at and beside Yb. In our tests it moved some heavy elements' by next to nothing, and Bi's in Bi₂Se₃ by over half.", "The gradients are those of the magnetic state, whose order, uneven filling of the orbitals or slight distortion can give a site a gradient or an asymmetry that the structure's symmetry forbids. Where it makes a site's atoms differ, the largest is given. An NQR line leaves out the hyperfine field of that order, which would split it.", "The remaining notes are on the crystal's structure and ground state.", "r²SCAN binds trivalent Yb too weakly, by about 0.6 eV for each Yb atom beyond its usual error, and divalent YbCl₂ by 0.4, in our tests against measurement. It also puts Yb's filled 4f levels too high, which narrows the gap of a compound of divalent Yb or closes it.", "Beside the open 4f shell of trivalent Ce, Eu or Yb, the gap in r²SCAN+rVV10 usually opens at the 4f levels, and was 4 to 8 times too narrow in our tests on five oxides.", "r²SCAN+rVV10 can choose the wrong magnetic order, or give one to a crystal that really has none."], "caution": "Some of these results are doubtful; see the notes after them.", "structure": {"cell": {"a": 6.187, "c": 11.452}, "sites": [["Yb", "4e", 0, 0, 0.1707], ["Cl", "4f", 0.1959, 0.1959, 0], ["Cl", "8j", 0.2026, 0.2026, 0.3357]], "relaxed_in": "r²SCAN+rVV10", "starting_structure": "a guess, made by putting other elements into another crystal's structure, and relaxing or resizing it with learned potentials"}, "values": {"sites": {"Yb": {"Vzz_1e21_V_per_m2": null}, "Cl1": {"Vzz_1e21_V_per_m2": -6.36, "asymmetry": 0.08, "Vzz_axis": "at right angles to c", "isotope": "35Cl", "quadrupole_coupling_size_MHz": 12.6, "highest_NQR_line_MHz": 6.29}, "Cl2": {"Vzz_1e21_V_per_m2": 6.41, "asymmetry": 0.11, "Vzz_axis": "at 22° to its shortest bond (to Yb)", "isotope": "35Cl", "quadrupole_coupling_size_MHz": 12.7, "highest_NQR_line_MHz": 6.34}}}, "ground_state": {"method": "r²SCAN+rVV10", "program": "dft", "energy_above_hull_meV_per_atom": 13, "magnetic_order": "antiferromagnetic", "kind_of_order_is_decided_in_this_method": false}, "notes_on_the_results": {"notes": ["In 10²¹ V/m², Vzz comes out as +3.87 (asymmetry 0.89) at Yb. That isn't given as a value, since the f shell may be partly filled, and this calculation can't be relied on for which of its orbitals are filled.", "By Löwdin's projections, Cl1's p orbital along the axis of Vzz holds 1.83 electrons, and the two across it 1.77 each on average; Cl2's p orbital along the axis of Vzz holds 1.75 electrons, and the two across it 1.82 each on average. These counts move charge from anions to cations, so they compare only between sites with like neighbours, and to about 0.03 electron. In our tests an imbalance of under 0.2 electron followed the gradient poorly.", "Where the asymmetry is near 1, Vzz's sign and axis say little.", "The remaining notes are on the crystal's structure and ground state.", "The crystal lies 13 meV per atom above another structure of this formula, one built by analogy with a form of YCl₃, in space group C2/m.", "The magnetic order is undecided, since the lowest states are too close to rank with confidence.", "The gap depends on the order: in r²SCAN+rVV10 and on the same k-points, another state, with a net moment of 1.0 μB per formula unit, has a gap that is 0.10 eV narrower."]}, "run_times": {"this_property": ["r²SCAN+rVV10 single point with electric field gradients (16 atoms, 100 k-points, spin-polarised): 89 s on 16 vCPUs (Intel Xeon).", "r²SCAN+rVV10 single point (16 atoms, 100 k-points, spin-polarised): 79 s on 16 vCPUs (Intel Xeon).", "Together these used 45 vCPU-minutes."]}}